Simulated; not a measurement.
{"formula": "SrHBr", "space_group": "P4/nmm", "property": "phonon spectrum", "method": {"name": "harmonic phonons by finite displacements in r²SCAN", "program": "The DFT code for the forces and phonopy 4.13 for the interpolation, with our own scripts for the force constants and sums", "known_error": "In our tests of r²SCAN on insulators without moments, the highest optical frequency at Γ, without any longitudinal shift, was typically 1.3% from the measured one (91 crystals) and the entropy at 298 K 1.2% (62), with nine in ten within about 6 and 4%, but one soft polar mode was 30% too low."}, "notes": ["The force constants are from frozen waves at 15 distinct wavevectors, on a superlattice that is at least 22 Å across.", "The LO–TO splitting is from Born charges and ε∞ found by perturbation theory with r²SCAN.", "The optical frequencies at Γ are without the shift of the longitudinal modes.", "The sums over the modes are given whether or not the crystal survives to each temperature, and leave out anharmonicity and thermal expansion.", "An instability between the calculated wavevectors could be missed, as could a weak one to a uniform strain.", "The Debye temperature is that of a Debye spectrum with the same mean frequency, and can lie far from the usual one, which rests on the sound waves.", "The dispersion's lines are in the reciprocal axes of the conventional cell, and run from Γ up to the wave that doubles the primitive cell. A point with * is interpolated, which is least sure for the lowest branches, and can make a real mode imaginary. At ζ = 0 the longitudinal modes have their shift for that direction.", "The remaining notes are on the crystal's structure and ground state.", "The gap in r²SCAN is typically 20 to 30% too narrow, by our tests."], "structure": {"origin_choice": 2, "cell": {"a": 4.225, "c": 7.329}, "sites": [["Sr", "2c", 0.25, 0.25, 0.1866], ["H", "2a", 0.75, 0.25, 0], ["Br", "2c", 0.25, 0.25, 0.6531]], "relaxed_in": "r²SCAN", "starting_structure": "a calculated one from the Materials Project"}, "values": {"has_imaginary_modes": false, "highest_frequency_cm-1": 1032, "optical_frequencies_at_gamma_cm-1": [87, 87, 89, 96, 110, 110, 129, 129, 144, 747, 747, 835, 872, 872, 927], "highest_longitudinal_frequency_at_gamma_cm-1": 1032, "frequencies_at_zone_boundary_cm-1": {"Z": [47, 47, 60, 63, 63, 70, 122, 122, 123, 123, 129, 157, 747, 747, 835, 871, 871, 1032], "X": [67, 67, 92, 92, 96, 96, 102, 102, 114, 114, 157, 157, 813, 813, 849, 849, 888, 888], "R": [72, 72, 74, 74, 94, 94, 101, 101, 126, 126, 161, 161, 813, 813, 848, 848, 883, 883], "M": [79, 79, 84, 84, 98, 98, 116, 116, 121, 121, 149, 149, 742, 742, 829, 829, 957, 957], "A": [84, 84, 89, 89, 103, 103, 104, 104, 128, 128, 148, 148, 741, 741, 829, 829, 945, 945]}, "dispersion_cm-1": {"(ζ, 0, 0)": {"ζ = 0": [0, 0, 0, 87, 87, 89, 96, 110, 129, 129, 141, 144, 747, 835, 872, 872, 883, 927], "ζ = 1/8*": [25, 25, 39, 78, 88, 92, 103, 109, 127, 131, 141, 144, 752, 834, 868, 871, 883, 921], "ζ = 1/4": [49, 50, 72, 73, 84, 91, 108, 116, 120, 130, 138, 151, 767, 835, 855, 869, 885, 907], "ζ = 3/8*": [64, 73, 73, 76, 96, 100, 106, 109, 114, 119, 150, 157, 789, 836, 839, 861, 887, 894], "ζ = 1/2": [67, 67, 92, 92, 96, 96, 102, 102, 114, 114, 157, 157, 813, 813, 849, 849, 888, 888]}, "(ζ, ζ, 0)": {"ζ = 0": [0, 0, 0, 87, 87, 89, 96, 110, 129, 129, 141, 144, 747, 835, 872, 872, 883, 927], "ζ = 1/8*": [33, 35, 56, 74, 89, 93, 106, 111, 126, 131, 137, 145, 746, 834, 857, 876, 894, 916], "ζ = 1/4": [59, 62, 73, 79, 100, 105, 108, 114, 120, 127, 137, 146, 744, 816, 832, 866, 917, 922], "ζ = 3/8*": [72, 75, 79, 90, 94, 103, 114, 118, 120, 126, 144, 145, 742, 766, 830, 840, 942, 947], "ζ = 1/2": [79, 79, 84, 84, 98, 98, 116, 116, 121, 121, 149, 149, 742, 742, 829, 829, 957, 957]}, "(0, 0, ζ)": {"ζ = 0": [0, 0, 0, 87, 87, 96, 110, 110, 129, 129, 138, 144, 747, 747, 835, 872, 872, 1032], "ζ = 1/8*": [15, 15, 17, 84, 84, 94, 112, 112, 129, 129, 135, 148, 747, 747, 835, 872, 872, 1032], "ζ = 1/4*": [28, 28, 34, 77, 77, 88, 116, 116, 127, 127, 131, 153, 747, 747, 835, 872, 872, 1032], "ζ = 3/8*": [40, 40, 50, 68, 68, 79, 119, 119, 126, 126, 129, 156, 747, 747, 835, 871, 871, 1032], "ζ = 1/2": [47, 47, 60, 63, 63, 70, 122, 122, 123, 123, 129, 157, 747, 747, 835, 871, 871, 1032]}}, "density_of_states": {"bin_width_cm-1": 100, "percent_of_modes": [31, 36, 0, 0, 0, 0, 0, 7, 18, 7, 0]}, "mean_frequency_cm-1": 351, "mean_frequency_by_element_cm-1": {"Sr": 112, "H": 846, "Br": 96}, "debye_temperature_of_the_mean_frequency_K": 674, "widest_gap_cm-1": 577, "branch_groups": [{"branches": 12, "range_cm-1": [0, 164], "kinetic_energy_percent": {"Br": 50, "Sr": 50}}, {"branches": 6, "range_cm-1": [741, 1032], "kinetic_energy_percent": {"H": 100}}], "zero_point_energy_meV_per_atom": 65.3, "vibrational_free_energy_meV_per_atom": {"50 K": 65, "100 K": 60, "200 K": 41, "298 K": 14, "600 K": -104, "1000 K": -316}, "vibrational_entropy_J_per_K_mol_atoms": {"50 K": 4.5, "100 K": 12.5, "200 K": 23.0, "298 K": 30.0, "600 K": 44.5, "1000 K": 56.4}, "isochoric_heat_capacity_J_per_K_mol_atoms": {"50 K": 8.6, "100 K": 13.8, "200 K": 16.6, "298 K": 18.7, "600 K": 22.5, "1000 K": 23.9}, "isochoric_specific_heat_at_298_K_J_per_g_K": 0.333, "mean_on_site_force_constant_N_per_m": {"Sr": 76, "H": 43, "Br": 48}, "rms_displacement_along_one_axis_at_298_K_Å": {"Sr": 0.105, "H": 0.16, "Br": 0.117}, "rms_displacement_along_one_axis_at_0_K_Å": {"Sr": 0.045, "H": 0.143, "Br": 0.049}, "rms_displacement_by_axis_at_298_K_Å": {"Sr": {"c": 0.122, "perpendicular to c": 0.096}, "H": {"c": 0.163, "perpendicular to c": 0.159}, "Br": {"c": 0.125, "perpendicular to c": 0.113}}}, "ground_state": {"method": "r²SCAN", "program": "dft", "energy_above_hull_meV_per_atom": 0, "magnetic_order": "none"}, "notes_on_the_results": {"notes": ["The zone's boundary is listed only where a wave doubles the cell. The softest mode there has 72% of its kinetic energy on Sr and 28% on Br, and moves the atoms mostly perpendicular to c."]}, "run_times": {"this_property": ["r²SCAN single point, 38 runs: from 6 s (6 atoms, 64 k-points) to 22 s (24 atoms, 16 k-points) on 4 vCPUs (AMD EPYC), summing to 9.3 min.", "r²SCAN single point, 21 runs (48 atoms, 8 k-points): 13 to 20 s each on 16 vCPUs (AMD EPYC), summing to 5.4 min.", "r²SCAN DFPT permittivity and Born charges with their ground state (6 atoms, 64 k-points, further k-points of its own for the field's response): 9 s on 4 vCPUs (AMD EPYC).", "phonopy, phonon spectrum and thermal properties from given force constants (6 atoms): 1 s on 4 vCPUs (Intel Xeon).", "phonopy, phonon density of states from given force constants (6 atoms): 2 s on 4 vCPUs (Intel Xeon).", "phonopy, phonon dispersion from given force constants (6 atoms): 1 s on 4 vCPUs (Intel Xeon).", "Together these used 2.1 vCPU-hours."]}}